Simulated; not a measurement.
{"formula": "LiCl", "space_group": "Fm-3m", "property": "the elastic constants, and the bulk, shear and Young's moduli", "method": {"name": "small strains, starting from the crystal as relaxed in vdW-DF3-opt2", "program": "VASP 6.6.1", "run_in": "vdW-DF3-opt2", "as_run": ["VASP strained the relaxed crystal, in vdW-DF3-opt2."], "in_general": "The cell is strained slightly along each independent direction, its atoms are relaxed, and the elastic constants are read from the stresses, in the ground state's own method and magnetic order. The moduli are Hill's means for a dense polycrystal at 0 K. They say how a perfect crystal gives at first, and nothing of when it yields or breaks. Our DFT code, VASP or ABINIT gives the forces and stresses, and our own scripts fit the constants to them. Outside our DFT code they also relax the atoms, and they correct VASP's stress for its cutoff."}, "notes": ["VASP strained the relaxed crystal, in vdW-DF3-opt2."], "values": {"bulk_modulus_in_GPa": 36, "shear_modulus_in_GPa": 25, "Young's_modulus_in_GPa": 60}, "structure": {"cell": {"a": 5.077}, "sites": [["Li", "4a", 0, 0, 0], ["Cl", "4b", 0.5, 0.5, 0.5]], "relaxed_in": "vdW-DF3-opt2", "starting_structure": "a measured one from the Crystallography Open Database"}, "notes_on_the_results": {"notes": ["Elastic constants in GPa (atoms relaxed under strains of about 1%): C₁₁ = 64.4, C₁₂ = 21.4, C₄₄ = 26.8.", "A polycrystal, by Hill's mean: bulk modulus 35.7 GPa, shear modulus 24.5 GPa, Young's modulus 59.9 GPa, Poisson's ratio 0.22."]}, "run_times": {"this_calculation": ["The learned potential PET-OMat, finite-difference Hessian to precondition DFT's relaxation, 2 runs (2 atoms): 1 s each on 4 vCPUs (AMD EPYC).", "VASP, vdW-DF3-opt2 relaxation in a fixed cell for the elastic constants, 2 runs (2 atoms, 8×8×8 k-mesh, 1 step): 11 to 12 s each on 16 vCPUs.", "Together these used 6.3 vCPU-minutes."]}}